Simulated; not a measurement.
{"formula": "CsPaSe2", "space_group": "P2_1/m", "property": "electric field gradients and quadrupole couplings", "method": {"name": "r²SCAN+rVV10", "program": "dft", "known_error": "In our tests on 74 crystals, none a known magnet or with a U, 83 quadrupole couplings lay typically 10% from the measured ones, but small ones can be far off, and in four salts with nearly degenerate d orbitals Fe's Mössbauer splittings were mostly 1.6 to 3 times too large."}, "notes": ["The gradients are for atoms at rest. Vzz is the tensor's principal value of largest size. A coupling is the size of eQVzz/h, for the isotope's tabulated quadrupole moment Q (Stone, IAEA, INDC(NDS)-0833, 2021). A site's number counts its element's sites in the structure's order.", "Spin–orbit coupling is left out, which can move the gradients at and beside Pa. In our tests it moved some heavy elements' by next to nothing, and Bi's in Bi₂Se₃ by over half.", "The gradients are those of the magnetic state, whose order, uneven filling of the orbitals or slight distortion can give a site a gradient or an asymmetry that the structure's symmetry forbids. Where it makes a site's atoms differ, the largest is given. An NQR line leaves out the hyperfine field of that order, which would split it.", "The remaining notes are on the crystal's structure and ground state.", "Few compounds of Pa have been made, so a missing competing phase is likelier than usual.", "A partly filled 5f shell has several states in r²SCAN, and a calculation can end in one that is up to 0.1 eV per atom above the lowest, with another gap and another ranking of the magnetic orders. An order of the 5f electrons can distort a crystal far more here than it really does: in our tests it strained a cubic one by 3.5%.", "r²SCAN puts the filled 5f levels of protactinium too high and the empty ones too low, which can close a gap, and then makes its magnetic order unreliable.", "r²SCAN+rVV10 can give a metal moments that are too large, or that the real one lacks, and can choose the wrong order."], "caution": "Some of these results are doubtful; see the notes after them.", "values": {"sites": {"Cs": {"Vzz_1e21_V_per_m2": -17.9, "asymmetry": 0.01, "Vzz_axis": "along c", "isotope": "133Cs", "quadrupole_coupling_size_MHz": 1.49, "highest_NQR_line_MHz": 0.319}, "Pa": {"Vzz_1e21_V_per_m2": null}, "Se1": {"Vzz_1e21_V_per_m2": 0.52, "asymmetry": 0.18}, "Se2": {"Vzz_1e21_V_per_m2": 0.95, "asymmetry": 0.89}}}, "structure": {"cell": {"a": 7.127, "b": 4.095, "c": 8.803, "beta": 90.4}, "sites": [["Cs", "2e", 0.2346, 0.25, 0.4903], ["Pa", "2e", 0.2783, 0.25, 0.9956], ["Se", "2e", 0.5874, 0.25, 0.2159], ["Se", "2e", 0.9187, 0.25, 0.8233]], "relaxed_in": "r²SCAN+rVV10", "starting_structure": "a calculated one, made by putting other elements into a structure from the Materials Project or the Crystallography Open Database and relaxing it with the learned potential PET-OMat"}, "ground_state": {"method": "r²SCAN+rVV10", "program": "dft", "energy_above_hull_meV_per_atom": 55, "magnetic_order": "ferromagnetic", "kind_of_order_is_decided_in_this_method": false}, "notes_on_the_results": {"notes": ["In 10²¹ V/m², Vzz comes out as +13.2 (asymmetry 0.39) at Pa. That isn't given as a value, since the f shell may be partly filled, and this calculation can't be relied on for which of its orbitals are filled.", "At Se1 and Se2, a coarser mesh of k-points may change the gradient by up to a quarter, or by 0.04 × 10²¹ V/m² where it is small.", "Where the asymmetry is near 1, Vzz's sign and axis say little.", "The remaining notes are on the crystal's structure and ground state.", "The crystal's relaxation began in space group P-3m1 with 4 atoms in the primitive cell, and didn't keep that symmetry.", "The ground state's moments on protactinium are the spins alone, without the orbital moments that spin–orbit coupling brings. The real moments on protactinium, and their order, may be quite different, or they may vanish.", "The magnetic order is undecided, since an order that lay near or below parallel spins in rougher runs has no final run on this structure."]}, "run_times": {"this_property": ["r²SCAN+rVV10 single point with electric field gradients, 2 runs (16 atoms, spin-polarised): 98 s (180 k-points) and 3.7 min (396 k-points) on 16 vCPUs (AMD EPYC)."]}}